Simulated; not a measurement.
{"formula": "NiSnBi", "space_group": "R-3m", "property": "optical response and colour of a metal", "method": {"name": "r²SCAN+rVV10", "program": "dft", "known_error": "In our tests on 21 metals, its reflectance near 633 nm missed the measured one by 4 percentage points in the median, but by 19 to 28 in copper, TiN and AuAl₂, and in an earlier test by 38 in VN."}, "notes": ["The spectrum is that of independent particles, without local fields or spin–orbit coupling. The free electrons' damping isn't calculated, but taken as 0.1 eV. The transitions between bands are smeared by 0.1 eV, and their lifetimes, which would smooth peaks and dips, are left out.", "A reflectance is a flat surface's at normal incidence, and the colour is that of its mirror reflection in daylight. They and ε are means over polarisations. The film is free-standing and has that mean ε, and the sunlight is AM1.5G. The sphere is far smaller than the wavelength, and a value for a range is a mean over photon energy.", "Local fields would change ε most for light polarised perpendicular to its layers.", "The lowest plasmon is taken as the first energy at which ε₁ rises through zero with an ε₂ under 2, or under 5 if that zero is sharp. The strongest peak of energy loss can lie far higher. Over 8 eV ε₁ often grazes zero, so the plasmon can be many eV wide, and another zero could have counted. Its energy hasn't been tested against measurement."], "values": {"unscreened_plasma_energy_of_free_electrons_eV": 5.0, "least_unscreened_plasma_energy_over_polarisations_eV": 4.46, "polarisation_of_plasmon_and_onset": "across c", "lowest_plasmon_eV": 15.34, "interband_onset_eV": null, "reflectance_percent": {"450 nm": 55, "550 nm": 57, "633 nm": 55, "650 nm": 55}, "permittivity_at_633_nm": {"ε1": -0.8, "ε2": 20}, "interband_ε2": {"0.5 eV": 40, "0.75 eV": 42, "1 eV": 45, "1.25 eV": 35, "1.5 eV": 24, "2 eV": 20, "3 eV": 14, "5 eV": 7.6}, "plasmonic_quality_−ε1/ε2_at_633_nm": 0.04, "colour_CIELAB": {"L*": 80, "a*": -2, "b*": 1, "C*": 2}, "sunlight_absorbed_by_an_opaque_piece_percent": 38, "daylight_through_a_10_nm_film_percent": 21, "width_of_hyperbolic_range_eV": 0.0, "absorption_of_a_small_sphere_in_water_um2_per_um3": {"400 to 700 nm": 15, "700 to 1350 nm": 4.9}, "mean_interband_ε2_from_800_to_2500_nm": 37}, "structure": {"cell": {"a": 4.229, "c": 26.486}, "sites": [["Ni", "6c", 0, 0, 0.2314], ["Sn", "6c", 0, 0, 0.1307], ["Bi", "6c", 0, 0, 0.3862]], "relaxed_in": "r²SCAN+rVV10", "starting_structure": "a calculated one from the Alexandria database"}, "ground_state": {"method": "r²SCAN+rVV10", "program": "dft", "energy_above_hull_meV_per_atom": 101, "magnetic_order": "none"}, "notes_on_the_results": {"notes": ["The free electrons' plasma energy is 5.00 eV (5.2 across c and 4.5 along c). The plasmon is given for light polarised across c, where the crystal conducts best. With the transitions between bands, the lowest plasmon lies at 15.34 eV, where that polarisation's ε₁ rises through zero and ε₂, with the free electrons' part, is 0.53.", "For light polarised across c, the ε₂ of the transitions between bands is already over 1 at 0.3 eV, the lowest energy that is looked at, so no onset is given. A clear window, in which it stays under 1 just above the plasmon, is looked for only where the plasmon lies under 5 eV.", "At 633 nm, by axis, ε is −1.3 + 21i across c and 0.19 + 18i along c. Depending on the polarisation, it reflects 56% across c and 52% along c, a contrast of 4 points.", "The absorption of a small sphere of it in water has no strong, clear peak between 0.5 and 5 eV, but rises to 69 μm² per μm³ by 5 eV. The sphere's plasmon needs ε₁ near −3.5 and a small ε₂.", "From 1.95 eV to 2.10 eV, ε₁ is negative for one polarisation and positive for another. But to count as hyperbolic it has to be larger in size than ε₂ in both, and no such range is 0.05 eV wide. Within that stretch it comes nearest at 2.00 eV, where ε is −1.1 + 21i across c and 0.55 + 19i along c."]}, "run_times": {"this_property": ["r²SCAN+rVV10 single point with independent-particle optics (6 atoms, 400 k-points, 97 bands, k·p interpolation between the k-points): 79 s on 4 vCPUs (Intel Xeon)."]}}